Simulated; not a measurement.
{"formula": "TlMnTiS3", "space_group": "Cmcm", "property": "altermagnetism and spin splitting", "method": {"name": "r²SCAN", "program": "dft", "known_error": "Its classing of a given order agreed with a second analysis for all 137 antiferromagnets in our tests, so it is as sure as the calculated order and structure."}, "notes": ["In the calculated order, spins are opposed in all of the Mn–Ti pairs at 3.15 Å and in none of the Mn–Mn pairs at 3.66 Å. The real crystal's pattern can be another.", "The values leave out spin–orbit coupling.", "The remaining notes are on the crystal's structure and ground state.", "Without a U, r²SCAN can turn an insulating sulfide or selenide with moments into a metal, as r²SCAN did GaV₄S₈ in our tests, though most such metals had no gap in HSE06 either.", "r²SCAN can give a metal moments that are too large, or that the real one lacks, and can choose the wrong order."], "values": {"is_altermagnet": false, "largest_spin_moment_within_a_sphere_μB": 3.79}, "structure": {"cell": {"a": 3.656, "b": 14.093, "c": 9.789}, "sites": [["Tl", "4c", 0, 0.2653, 0.25], ["Mn", "4c", 0, 0.555, 0.25], ["Ti", "4a", 0, 0, 0], ["S", "4c", 0, 0.9485, 0.25], ["S", "8f", 0, 0.38, 0.5336]], "relaxed_in": "r²SCAN", "starting_structure": "a calculated one from the Alexandria database"}, "ground_state": {"method": "r²SCAN", "program": "dft", "energy_above_hull_meV_per_atom": 59, "magnetic_order": "antiferromagnetic"}, "notes_on_the_results": {"notes": ["It isn't an altermagnet, since a translation takes one spin's atoms to the other's, which makes the two spins' bands the same at every k-point. None of the orders that were searched is one."]}}